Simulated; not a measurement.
{"formula": "Sr4BiSe2", "space_group": "Cmcm", "property": "orbital make-up of the electronic states", "method": {"name": "r²SCAN+rVV10, with Löwdin's projections of the states", "program": "our DFT code", "known_error": "In our tests on 61 crystals, our DFT code and VASP agreed within 0.05 eV on a centre and 1 point on a share nine times in ten, but another choice of orbitals often changes a share by 10 to 60% of itself, and typically moves a centre by 0.1 eV, or by 0.3 for an early metal's d and 0.7 for a metal's p."}, "notes": ["Our DFT code projects the states on free atoms' orbitals, made orthogonal by Löwdin's method, and our own script averages over energy, so counts and shares are approximate.", "A shell's centre is the mean energy of the middle 80% of its filled states, over all its element's atoms, and its marks are the means around their 10% and 90% points. Its count includes its share of the bonds, so a formally empty shell has one too.", "Energies are from the valence-band top, and states are counted down to −17 eV. A shell may have gaps between its marks, so its centre is a mean and needn't be a level. Weight in a distant band can pull a mark far out, and the centre too.", "The shares of the highest filled and the lowest empty state are means over any states that are degenerate with them. Those within 0.3 eV can differ, since a flatter band nearby can outweigh that state.", "The rest of the states lies in shells that aren't named, such as most elements' outer s, or in no orbital, as between the atoms. Most metals' empty p shells aren't projected on, so their neighbours' counts and shares take in part of that weight.", "The empty d shell of Sr is projected on for the shares, and not for the counts.", "The d shell of Sr is wide enough to take in part of the neighbours' states, so its weight in the filled states can be too high.", "These states are calculated without spin–orbit coupling, which would split Bi 6p and Se 4p.", "The remaining notes are on the crystal's structure and ground state.", "Without spin–orbit coupling, the gap in r²SCAN+rVV10 of a compound of Pb, Bi or Po can be far wider than the real one, as it is in PbTe and Bi₂Te₃.", "r²SCAN+rVV10 can choose the wrong magnetic order, or give one to a crystal that really has none."], "caution": "The crystal's structure or ground state is in some doubt; see the notes after the results.", "values": {"filled_shells": {"Bi 6s": {"electrons_per_atom": 1.8, "centre_eV": -10.36, "lower_mark_eV": -10.5, "upper_mark_eV": -10.1}, "Bi 6p": {"electrons_per_atom": 4.9, "centre_eV": -1.81, "lower_mark_eV": -2.5, "upper_mark_eV": -1.0}, "Se 4p": {"electrons_per_atom": 5.4, "centre_eV": -3.73, "lower_mark_eV": -4.4, "upper_mark_eV": -3.1}}, "shares_within_0.3_eV_of_the_valence_band_top_percent": {"Sr 4d": 64, "Bi 6p": 6, "Se 4p": 4, "Bi 6s": 1, "the rest": 25}, "shares_within_0.3_eV_of_the_conduction_band_bottom_percent": {"Sr 4d": 85, "Se 4p": 2, "Bi 6p": 1, "Bi 6s": 1, "the rest": 11}, "shares_of_the_highest_filled_state_percent": {"Sr 4d": 53, "Bi 6p": 10, "Se 4p": 7, "Bi 6s": 1, "the rest": 29}, "shares_of_the_lowest_empty_state_percent": {"Sr 4d": 83, "Se 4p": 1, "Bi 6s": 1, "the rest": 14}}, "structure": {"cell": {"a": 4.563, "b": 14.483, "c": 14.934}, "sites": [["Sr", "4a", 0, 0, 0], ["Sr", "4c", 0, 0.4414, 0.25], ["Sr", "8f", 0, 0.2691, 0.6237], ["Bi", "4c", 0, 0.1114, 0.25], ["Se", "8f", 0, 0.3664, 0.0559]], "relaxed_in": "r²SCAN+rVV10", "starting_structure": "a calculated one from the Alexandria database"}, "ground_state": {"method": "r²SCAN+rVV10", "program": "our DFT code", "energy_above_hull_meV_per_atom": 66, "magnetic_order": "antiferromagnetic"}, "notes_on_the_results": {"notes": ["The remaining notes are on the crystal's structure and ground state.", "The ground state's band edges weren't searched for again with spin–orbit coupling, so its gap with that may be too wide."]}, "run_times": {"this_property": ["Our DFT code, r²SCAN+rVV10 single point with density of states, 2 runs (28 atoms, 63 k-points, 192-point k-mesh for the density of states, spin-polarised): 8.3 to 8.6 min each on 16 vCPUs (Intel Xeon).", "Of these, the runs added for the analysis of the shells (methods run: r²SCAN+rVV10) used 2.2 vCPU-hours.", "Of these, the runs added for the analysis of the band edges (methods run: r²SCAN+rVV10) used 2.3 vCPU-hours.", "A calculation may also rest on runs that weren't added for it."]}}